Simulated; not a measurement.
{"formula": "C14H10Br2Cu2N4", "space_group": "C2/c", "property": "point defect", "of": {"defect": "S on N's site", "site": ["N", "8f", 0.0735, 0.268, 0.0862]}, "method": {"name": "HSE06 supercell at one k-point, with the atoms held where r²SCAN+rVV10 left them after a search in PBEsol, and corrected for its size", "program": "VASP 6.6.1, with our DFT code for the band gap and the permittivities, and pydefect 0.10.1 for the correction"}, "notes": ["Charges from +1 to −1 were calculated, in a supercell of 128 atoms whose images lie 10.6 Å apart. There, at one mean-value k-point, away from Γ, VASP relaxed twelve defect structures with PBEsol, and then, with r²SCAN+rVV10, the best at each charge that the defect held. A relaxation stops, often at its first step in the second functional, once it is predicted to gain under 4 meV more in the first or 8 meV in the second, and that gain is counted. One that runs out of steps may have up to 50 meV left. The size correction (after Kumagai and Oba) uses a static permittivity of 3.6 to 6.6 by axis. Of two sites it is on the one that is lowest at a charge of +1, by 0.08 eV in PBEsol. Its other charges were started only there, and on another site its levels may differ.", "Only the nearest neighbours are listed, so longer bonds may be left out.", "The remaining notes are on the crystal's structure and ground state.", "r²SCAN binds monovalent Cu in halides too weakly against divalent Cu and the metal, by 0.3 to 0.5 eV for each Cu atom in our tests against measurement. So it makes the real CuCl, CuBr and CuI unstable, and halides with less Cu too stable.", "r²SCAN+rVV10 puts Cu's and Ag's filled d levels too high, so such a compound's gap is typically 0.6 to 1.1 eV too narrow, and can close."], "caution": "Some of these results are doubtful; see the notes after them.", "values": {"host_band_gap_eV": 1.71, "stable_charges": [1, 0, -1], "transition_levels": [{"charges": "+1/0", "above_valence_band_eV": 0.17, "below_conduction_band_eV": 1.54}, {"charges": "0/-1", "above_valence_band_eV": 1.65, "below_conduction_band_eV": 0.06}]}, "structure": {"cell": {"a": 10.616, "b": 16.894, "c": 9.164, "beta": 112.8}, "sites": [["Cu", "8f", 0.02, 0.1578, 0.1233], ["C", "8f", 0.0017, 0.0735, 0.8263], ["C", "8f", 0.0206, 0.2098, 0.8331], ["C", "8f", 0.0727, 0.2777, 0.9394], ["C", "8f", 0.1266, 0.3252, 0.1937], ["C", "8f", 0.1272, 0.3452, 0.8986], ["C", "8f", 0.1727, 0.3963, 0.1576], ["C", "8f", 0.1733, 0.4062, 0.0072], ["N", "8f", 0.0194, 0.1408, 0.9076], ["N", "8f", 0.0735, 0.268, 0.0862], ["H", "8f", -0.0045, 0.0185, 0.884], ["H", "8f", 0.1308, 0.3131, 0.3117], ["H", "8f", 0.1349, 0.3496, 0.7846], ["H", "8f", 0.2095, 0.4423, 0.2465], ["H", "8f", 0.2132, 0.4601, 0.9774], ["Br", "8f", 0.1952, 0.1108, 0.3757]], "relaxed_in": "r²SCAN+rVV10", "starting_structure": "a measured one from the Crystallography Open Database"}, "ground_state": {"method": "r²SCAN+rVV10", "program": "our DFT code", "energy_above_hull_meV_per_atom": 246, "magnetic_order": "none"}, "notes_on_the_results": {"notes": ["VASP then ran HSE06 on three of the defect's structures and on the perfect cell, with the atoms held. Those are the states that were stable in r²SCAN or might become so, and the hybrid hasn't tested any other charge. The valence-band top is the perfect cell's highest level, moved by r²SCAN's step from its k-point to the true top, and the gap of 1.7 eV is HSE06's by our DFT code.", "As the Fermi level rises through the gap, the defect's charge goes from +1 to 0, then −1. (+1/0) lies 0.17 eV above the valence-band top and 1.54 eV below the conduction-band bottom. (0/−1) lies 1.65 eV above the valence-band top and 0.06 eV below the conduction-band bottom.", "Counting from the valence-band top, the study from r²SCAN+rVV10's energies, in the same gap, has (+1/0) at 0.45 eV; (0/−1) at 1.60 eV. Not all of that study's levels are settled.", "At a charge of +1, it has 2 C at 1.71 Å, where N had 2 C at 1.35 Å, and lies 0.5 Å off the site, and one H atom has moved 0.9 Å off its site. At a charge of 0, with one unpaired electron and 73% of the atoms' spin on four C, one S, one N and one Cu, it has 2 C at 1.73 Å, where N had 2 C at 1.35 Å, and lies 0.5 Å off the site, and 2 H atoms have moved 0.8 to 1.0 Å away from the defect's site. At a charge of −1, it has 2 C at 1.73 to 1.77 Å, where N had 2 C at 1.35 Å, and lies 0.5 Å off the site, and 2 H atoms have moved 0.7 to 0.9 Å away from the defect's site.", "At a charge of +1, HSE06 leaves a force of 1.1 eV/Å, net of any in the perfect cell, on an atom, so that state might gain up to some tenths of an eV by relaxing.", "The level (0/−1) lies so near the conduction-band bottom that the charge −1 may not be stable."], "on_the_method": {"known_error": "Twenty donors' levels were 0.13 eV from measured ones on average, but the eight deeper than 0.1 eV were 0.3 off and the worst 1.2."}}, "run_times": {"this_property": ["Our DFT code, r²SCAN single point, 2 runs (64 atoms): 14 s (18 k-points) and 19 s (60 k-points) on 16 vCPUs (AMD EPYC).", "Our DFT code, r²SCAN single point with band energies, 3 runs (64 atoms): from 16 s (36 k-points, bands at 6 k-points) to 35 s (36 k-points, bands at 72 k-points) on 16 vCPUs, summing to 73 s.", "Our DFT code, HSE06 single point with band energies (64 atoms, 18 k-points, bands at 1 k-point): 6.3 min on 32 vCPUs (Intel Xeon).", "Our DFT code, r²SCAN DFPT Γ-point phonons, permittivity and Born charges with their ground state (64 atoms, 60 k-points, further k-points of its own for the field's response): 34 min on 16 vCPUs (Intel Xeon).", "pydefect, finite-size charge corrections, 13 runs: 2 to 3 s each on 4 vCPUs, summing to 36 s.", "Its runs, timed or not, include those on the perfect crystal, and the semilocal search for the defect's structures."]}}